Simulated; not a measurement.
{"formula": "Zr6CrSb2", "space_group": "P-62m", "property": "magnetic moments under pressure", "method": {"name": "r²SCAN, from cells of slightly less and more volume with the shape and atoms relaxed, at 0 K", "program": "dft", "known_error": "In our tests of r²SCAN on three strongly magnetic metals, the net moment's fall with pressure was within 12% of the measured one in two of them, but three times too small in YFe₂, and in 29 crystals whose d ln m/d ln V was 1 or more, another meta-GGA found no magnetic order in half, and typically differed by a factor of two in the rest."}, "notes": ["The values leave out spin–orbit coupling.", "The remaining notes are on the crystal's structure and ground state.", "r²SCAN puts the magnetic metals Cr, Fe and Co too low in energy beside many of their compounds, so one that has been made can seem unstable, most of all where that element is among its competing phases.", "r²SCAN can give a metal moments that are too large, or that the real one lacks, and can choose the wrong order."], "caution": "The crystal's structure or ground state is in some doubt; see the notes after the results.", "values": {"log_moment_slope_with_log_volume": 2.16, "hydrostatic_bulk_modulus_GPa": 104}, "structure": {"cell": {"a": 7.783, "c": 3.766}, "sites": [["Zr", "3f", 0.4016, 0, 0], ["Zr", "3g", 0.7559, 0, 0.5], ["Cr", "1a", 0, 0, 0], ["Sb", "2d", "1/3", "2/3", 0.5]], "relaxed_in": "r²SCAN", "starting_structure": "a calculated one from the Alexandria database"}, "ground_state": {"method": "r²SCAN", "program": "dft", "energy_above_hull_meV_per_atom": 28, "magnetic_order": "antiferromagnetic", "kind_of_order_is_decided_in_this_method": false}, "notes_on_the_results": {"notes": ["With 2% less and more volume (steps of 0.02 in ln V), and the shape and atoms relaxed, in the same magnetic order, the pressure changes by +2.15 and −2.00 GPa, which is a bulk modulus of 104 GPa. Each 1% of volume changes a by 0.24% and c by 0.52%.", "The integral of the spin density's size, which is 0.47 μB per atom, changes by −4.44% when squeezed and by +4.22% when stretched, so d ln m/d ln V is 2.16.", "The remaining notes are on the crystal's structure and ground state.", "The magnetic order is undecided, since the lowest states are too close to rank with confidence."]}, "run_times": {"this_property": ["r²SCAN relaxation in a fixed cell, 6 runs (18 atoms, 240 k-points, spin-polarised): from 32 s (1 step) to 3.5 min (4 steps) on 16 vCPUs, summing to 8.7 min."]}}